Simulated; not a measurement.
{"formula": "K2Cd(CN)4", "space_group": "Fd-3m", "property": "the elastic constants, and the bulk, shear and Young's moduli", "method": {"name": "small strains, starting from the crystal as relaxed in PBEsol", "program": "our DFT code", "run_in": "PBEsol", "as_run": ["Our DFT code strained the relaxed crystal, in PBEsol."], "in_general": "The cell is strained slightly along each independent direction, its atoms are relaxed, and the elastic constants are read from the stresses, in the ground state's own method and magnetic order. The moduli are Hill's means for a dense polycrystal at 0 K. They say how a perfect crystal gives at first, and nothing of when it yields or breaks. Our DFT code, VASP or ABINIT gives the forces and stresses, and our own scripts fit the constants to them. Outside our DFT code they also relax the atoms, and they correct VASP's stress for its cutoff."}, "notes": ["Our DFT code strained the relaxed crystal, in PBEsol."], "structure": {"origin_choice": 2, "cell": {"a": 12.814}, "sites": [["K", "16c", 0, 0, 0], ["Cd", "8b", 0.375, 0.375, 0.375], ["C", "32e", 0.2767, 0.2767, 0.2767], ["N", "32e", 0.224, 0.224, 0.224]], "relaxed_in": "PBEsol", "starting_structure": "a calculated one from the Materials Project"}, "values": {"bulk_modulus_in_GPa": 16, "shear_modulus_in_GPa": 3, "Young's_modulus_in_GPa": 10}, "notes_on_the_results": {"notes": ["Elastic constants in GPa (atoms relaxed under strains of about 1%): C₁₁ = 21.6, C₁₂ = 12.9, C₄₄ = 2.9.", "A polycrystal, by Hill's mean: bulk modulus 15.8 GPa, shear modulus 3.4 GPa, Young's modulus 9.6 GPa, Poisson's ratio 0.40."]}, "run_times": {"this_calculation": ["Our DFT code, PBEsol relaxation in a fixed cell for the elastic constants, 2 runs (22 atoms, 4×4×4 k-mesh, 4 steps): 11 to 20 s each on 16 vCPUs (AMD EPYC).", "Our DFT code, PBEsol relaxation in a fixed cell for the elastic constants (22 atoms, 4×4×4 k-mesh, 1 step): 20 s on 4 vCPUs (Intel Xeon).", "Together these used 9.6 vCPU-minutes."]}}